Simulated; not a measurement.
{"formula": "Cs2H3AsSeO8", "space_group": "P-1", "property": "electric field gradients and quadrupole couplings", "method": {"name": "r²SCAN", "program": "dft", "known_error": "In our tests on 74 crystals, 83 quadrupole couplings of various elements lay typically 10% from the measured ones, and within 25% four times in five, though small ones can be far off."}, "notes": ["The gradients are for atoms at rest. Vzz is the tensor's principal value of largest size. A coupling is the size of eQVzz/h, for the isotope's tabulated quadrupole moment Q (Stone, IAEA, INDC(NDS)-0833, 2021). A site's number counts its element's sites in the structure's order.", "Our tests had no ²H. Where water or a CH₃, NH₃ or NH₄ group turns, a measured coupling is an average, and can be far smaller.", "The remaining notes are on the crystal's structure and ground state.", "The gap in r²SCAN is typically 20 to 30% too narrow, by our tests."], "caution": "Some of these results are doubtful; see the notes after them.", "values": {"sites": {"Cs1": {"Vzz_1e21_V_per_m2": -4.24, "asymmetry": 0.41, "isotope": "133Cs", "quadrupole_coupling_size_MHz": 0.352, "highest_NQR_line_MHz": 0.074}, "Cs2": {"Vzz_1e21_V_per_m2": -4.18, "asymmetry": 0.75, "isotope": "133Cs", "quadrupole_coupling_size_MHz": 0.347, "highest_NQR_line_MHz": 0.07}, "H1": {"Vzz_1e21_V_per_m2": 0.48, "asymmetry": 0.68, "isotope": "2H", "quadrupole_coupling_size_MHz": 0.033, "highest_NQR_line_MHz": 0.031}, "H2": {"Vzz_1e21_V_per_m2": 0.47, "asymmetry": 0.82, "isotope": "2H", "quadrupole_coupling_size_MHz": 0.032, "highest_NQR_line_MHz": 0.031}, "H3": {"Vzz_1e21_V_per_m2": 2.57, "asymmetry": 0.11, "isotope": "2H", "quadrupole_coupling_size_MHz": 0.177, "highest_NQR_line_MHz": 0.138}, "H4": {"Vzz_1e21_V_per_m2": 2.73, "asymmetry": 0.12, "isotope": "2H", "quadrupole_coupling_size_MHz": 0.189, "highest_NQR_line_MHz": 0.148}, "As": {"Vzz_1e21_V_per_m2": -11.1, "asymmetry": 0.34, "Vzz_axis": "at 14° to its shortest bond (to O)", "isotope": "75As", "quadrupole_coupling_size_MHz": 83.2, "highest_NQR_line_MHz": 42.4}, "Se": {"Vzz_1e21_V_per_m2": 5.96, "asymmetry": 0.38}, "O1": {"Vzz_1e21_V_per_m2": 14.1, "asymmetry": 0.05, "isotope": "17O", "quadrupole_coupling_size_MHz": 8.72, "highest_NQR_line_MHz": 2.61}, "O2": {"Vzz_1e21_V_per_m2": 13.1, "asymmetry": 0.48, "isotope": "17O", "quadrupole_coupling_size_MHz": 8.1, "highest_NQR_line_MHz": 2.33}, "O3": {"Vzz_1e21_V_per_m2": 12.3, "asymmetry": 0.95, "isotope": "17O", "quadrupole_coupling_size_MHz": 7.62, "highest_NQR_line_MHz": 2.03}, "O4": {"Vzz_1e21_V_per_m2": 17.1, "asymmetry": 0.13, "isotope": "17O", "quadrupole_coupling_size_MHz": 10.6, "highest_NQR_line_MHz": 3.17}, "O5": {"Vzz_1e21_V_per_m2": 12.2, "asymmetry": 0.97, "isotope": "17O", "quadrupole_coupling_size_MHz": 7.55, "highest_NQR_line_MHz": 2.01}, "O6": {"Vzz_1e21_V_per_m2": 17.1, "asymmetry": 0.12, "isotope": "17O", "quadrupole_coupling_size_MHz": 10.6, "highest_NQR_line_MHz": 3.17}, "O7": {"Vzz_1e21_V_per_m2": 16.0, "asymmetry": 0.45, "isotope": "17O", "quadrupole_coupling_size_MHz": 9.91, "highest_NQR_line_MHz": 2.87}, "O8": {"Vzz_1e21_V_per_m2": 17.6, "asymmetry": 0.06, "isotope": "17O", "quadrupole_coupling_size_MHz": 10.9, "highest_NQR_line_MHz": 3.26}}}, "structure": {"cell": {"a": 7.99, "b": 8.052, "c": 8.065, "alpha": 88.03, "beta": 88.88, "gamma": 79.35}, "sites": [["Cs", "2i", 0.1125, 0.2789, 0.6594], ["Cs", "2i", 0.3793, 0.2269, 0.1675], ["H", "1a", 0, 0, 0], ["H", "1h", 0.5, 0.5, 0.5], ["H", "2i", 0.231, 0.8794, 0.6186], ["H", "2i", 0.2633, 0.6163, 0.05], ["As", "2i", 0.1046, 0.7488, 0.8327], ["Se", "2i", 0.3827, 0.7514, 0.3313], ["O", "2i", -0.0014, 0.339, 0.3025], ["O", "2i", 0.0151, 0.1446, 0.017], ["O", "2i", 0.2244, 0.8877, 0.7429], ["O", "2i", 0.247, 0.9016, 0.421], ["O", "2i", 0.2546, 0.5937, 0.9295], ["O", "2i", 0.2818, 0.6139, 0.2506], ["O", "2i", 0.4899, 0.3527, 0.5186], ["O", "2i", 0.498, 0.1685, 0.8036]], "relaxed_in": "r²SCAN", "starting_structure": "a calculated one from the Materials Project"}, "ground_state": {"method": "r²SCAN", "program": "dft", "energy_above_hull_meV_per_atom": 4, "magnetic_order": "none"}, "notes_on_the_results": {"notes": ["By Löwdin's projections, As's p orbital along the axis of Vzz holds 0.65 electrons, and the two across it 0.66 each on average. These counts move charge from anions to cations, so they compare only between sites with like neighbours, and to about 0.03 electron. In our tests an imbalance of under 0.2 electron followed the gradient poorly.", "Where the asymmetry is near 1, Vzz's sign and axis say little."]}, "run_times": {"this_property": ["r²SCAN single point with electric field gradients (30 atoms, 90 k-points): 12 s on 16 vCPUs (AMD EPYC).", "r²SCAN single point (30 atoms, 90 k-points): 18 s on 16 vCPUs (AMD EPYC).", "Together these used 8.0 vCPU-minutes."]}}